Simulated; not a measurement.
{"property": "capture of carriers at a defect's level", "host": "α-quartz SiO₂", "formula": "SiO2", "space_group": "P3_221", "defect": "a vacancy of Si next to an interstitial H", "symbol": "v_Si–H_i", "level": "(0/-1)", "method": "Every value is calculated by DFT, and not measured, in our plane-wave PAW DFT code. Each is under its method's name: the screened hybrid HSE06; DD-r²SCAN, which is r²SCAN with a share of 1/ε∞ = 0.417 of unscreened exact exchange; the middle-range hybrid HISS; or plain r²SCAN, whose gap is too narrow. The cell has 144 sites, on r²SCAN's lattice, with one mean-value k-point and smooth cutoffs centred on 510 eV (HSE06 and HISS) and 540 eV (DD-r²SCAN and r²SCAN). Each charge's start came from a search of many sites, shapes and spins in r²SCAN and HSE06, on an earlier build. HSE06 relaxed those starts. To find two states that a downhill path joins, one charge's structure is then given the other charge and relaxed. Each method relaxed both states at those spins, and followed each along the line through the minima, with closed shells kept unpolarised. Lower electronic states were searched for at both minima's structures, and not at the other points. The points take a looser SCF tolerance than the default, which moved a test's energy by under 0.2 meV. Where the carrier leaves its orbital on the defect, the difference of the two curves is extended as a straight line. Levels have Kumagai and Oba's correction (Phys. Rev. B 89, 195205), and count from that method's own band edges. The ions beyond the cell are added, as a second vibration that a point charge displaces, to the relaxation energies, Huang–Rhys factors, light, barriers and cross-sections. Cross-sections follow Alkauskas, Yan and Van de Walle (Phys. Rev. B 90, 075202), on each method's anharmonic curves. All take HSE06's electron–phonon coupling with the bands within 26 meV of the edge, uncorrected for the cell's charge, and a point charge's Sommerfeld factor at HSE06's harmonic mean mass. That analysis is by our own code. There is no spin–orbit coupling, dispersion term, vibrational entropy or narrowing of the gap by vibrations.", "lab_check": {"result": "This kind missed most of the marks that were set before it was compared with measurements. Only its levels passed. The figures are HSE06's, mostly for Si, Ge and GaN, and no gate oxide or silicon nitride was checked.", "levels": "Passed in HSE06 and DD-r²SCAN, and missed in the other two. 55 of 57 were found, and missed by 0.13 eV on average (10% of the gap), and by up to 0.67. DD-r²SCAN's missed by 0.13, HISS's by 0.18 and r²SCAN's by 0.28. Differences within a host missed by 0.14 eV, which is 90% of their mean size, though those over 0.2 eV had the right sign in 93% of pairs. The only three in oxides (Ga₂O₃ and ZnO) were all about 0.4 eV too shallow (34 to 71% of their depth). HSE06's gaps of GaN and AlN are 8% too narrow, and the other hybrids' 5 to 16% too wide. Oxides' gaps may be further off.", "relaxation_energies": "Missed. 20 were too large by 0.17 eV on average (53% of the measured mean), as an offset and not a factor, and the other hybrids' were larger still. In GaN about 0.07 eV of that comes from how the measured ones are defined. Changes within a host were good to 28%, and those over 0.1 eV had the right sign in 96% of pairs. Ten phonon energies were 37% too low, largely as they leave out the ions beyond the cell.", "light": "Missed. All 16 energies were too low, by 0.45 eV on average (17%; DD-r²SCAN's missed by 12% and HISS's by 11%) and by up to 1.3 in ZnO, though changes over 0.2 eV within a host all had the right sign. Ten widths in GaN were within 11% on average, but their order was unreliable.", "cross_sections": "Missed badly. 30 of 44 got a value. The 16 that release under three times their relaxation energy were off by a median factor of 10, and by up to 10⁵. The other 14 were off by a median factor of about 6,000, and by up to 10¹⁰ or more, nearly all too low, as were all 7 at attractive centres.", "barriers": "Missed. The cross-sections' own had a value for only 11, which missed by 0.02 eV on average, or as much as their size. Of the 16 classical barriers on the curves, 8 were under 0.1 eV, and the rest were 0.12 to 2.3 eV. So a high barrier or a small cross-section here doesn't show that the real capture is slow."}, "known_error": "A random sample, of 69 levels of 25 defects, was repeated in HSE06 in a cell about twice as large, at one k-point. In gaps over 2 eV the levels moved by 0.3% of the gap on average, the relaxation energies by 1.5% of their mean and the barriers by 5% of theirs. In narrower gaps those were 1.3%, 7% and 27%, the last mostly in a few cases. Cross-sections typically moved under twofold, but at worst by over 10⁵ (in Ge). By the later, fuller set of those repeats, about one in nine distances between the minima, and one in seven Huang–Rhys factors, moved by 10% or more. Searching 26 crossings in all coordinates changed their barriers by about 20% of their mean, and lowered 5 by over 0.1 eV. In a small cell, VASP's HSE06 repeated 172 sums of the two relaxation energies to 0.3% of their mean in the wider gaps, and to 0.5% in the narrower. In one more it ended in another electronic state, and was 55% higher. A barrier that rests on an extended curve is rough. Searching 61 defects again, with three times the random moves, found a lower state at 7 of their 183 stable charges (4%).", "definitions": "Q is the mass-weighted distance along the straight line from the higher charge's minimum (x = 0) to the lower's (x = 1). A charge's relaxation energy is its energy at the other's structure above its own minimum. Its phonon energy is from the cell's curvature along Q about that minimum, and its Huang–Rhys factor counts the phonons in its relaxation. A barrier on the curves is the least classical energy at which the two states meet, with the carrier at its band's edge. Tunnelling or a crossing off the line can make a real activation energy far lower, and a repulsive centre's field adds to it. Marcus's is (released − λ)²/4λ, for the mean relaxation energy λ, where the two are within twofold. A capture is inverted if it releases more than the final charge's relaxation energy. Light's energies are vertical ones, between the level and that band's edge. They're given where they lie in the gap and both charges keep the carrier on the defect, and don't show that it glows. A width is at half height, for a Gaussian. It takes one vibration along the line for all those in the cell, and so is narrower than they would give wherever soft and stiff ones both take part. A cross-section is for direct capture by many phonons alone, into one final structure, and is the coefficient over √(3kT/m), with the density-of-states mass. It leaves out capture through excited or hydrogen-like states, other vibrations, Auger capture and light, so a real one can be far larger. The carrier is taken to be in its band, though many oxides trap holes by themselves. A host's atom between the sites, with an empty site beside it, has sometimes just swung aside by about 1 Å, with its bonds whole. A small v is a vacancy.", "notes_with_values_in_HSE06_unless_they_name_another_method": ["Some of these results are doubtful; see the notes after them."], "band_gap_eV": {"HSE06": 7.82, "DD-r²SCAN": 10.58, "HISS": 8.97, "r²SCAN": 6.61}, "level_above_valence_band_eV": {"HSE06": 4.08, "DD-r²SCAN": 5.8, "HISS": 4.68, "r²SCAN": 3.12}, "distance_between_the_minima_u½Å": {"HSE06": 3.82, "DD-r²SCAN": 6.8, "HISS": 6.95, "r²SCAN": 4.02}, "longest_move_of_an_atom_Å": {"HSE06": 0.47, "DD-r²SCAN": 1.03, "HISS": 1.05, "r²SCAN": 0.53}, "part_of_each_relaxation_energy_from_ions_beyond_the_cell_eV": 0.33, "states": [{"charge": 0, "net_spin_μB": 1, "structure_in_HSE06": "One O lies between the sites, with 2 Si at 1.69 to 1.70 Å and 1 H at 2.20 Å. One H lies between the sites, with 1 O at 0.96 Å. One O lies 0.78 Å from a 2-fold site of O, with 1 O at 1.32 Å. A 2-fold site of O is empty, 1.66 Å from the O, 2.01 Å from the H and 2.98 Å from the O. A 4-fold site of Si is empty, 1.60 Å from the O, 0.94 Å from the H and 1.81 Å from the O. A 2-fold site of O is empty, 1.34 Å from the O, 2.23 Å from the H and 2.28 Å from the O.", "relaxation_energy_eV": {"HSE06": 2.18, "DD-r²SCAN": 2.34, "HISS": 2.32, "r²SCAN": 1.95}, "phonon_energy_meV": {"HSE06": 36, "DD-r²SCAN": 36, "HISS": 34, "r²SCAN": 35}, "Huang_Rhys_factor": {"HSE06": 54.0, "DD-r²SCAN": 59.0, "HISS": 60.0, "r²SCAN": 50.0}}, {"charge": -1, "net_spin_μB": 0, "structure_in_HSE06": "One O lies between the sites, with 2 Si at 1.67 to 1.68 Å. One O lies between the sites, with 1 O at 1.51 Å, 1 Si at 1.68 Å and 1 H at 1.73 Å. One H lies between the sites, with 1 O at 0.98 Å. A 2-fold site of O is empty, 1.74 Å from the O, 1.86 Å from the O and 2.03 Å from the H. A 4-fold site of Si is empty, 1.65 Å from the O, 1.53 Å from the O and 0.92 Å from the H. A 2-fold site of O is empty, 1.31 Å from the O, 2.90 Å from the O and 2.35 Å from the H.", "relaxation_energy_eV": {"HSE06": 2.21, "DD-r²SCAN": 2.35, "HISS": 2.36, "r²SCAN": 2.15}, "phonon_energy_meV": {"HSE06": 62, "DD-r²SCAN": 48, "HISS": 47, "r²SCAN": 58}, "Huang_Rhys_factor": {"HSE06": 33.0, "DD-r²SCAN": 45.0, "HISS": 46.0, "r²SCAN": 34.0}}], "electron_capture": {"reaction": "v_Si–H_i(0) + e⁻ → v_Si–H_i(-1)", "centre": "neutral", "energy_released_eV": {"HSE06": 3.74, "DD-r²SCAN": 4.78, "HISS": 4.3, "r²SCAN": 3.48}, "barrier_on_the_curves_eV": {"DD-r²SCAN": "not found, as the level stops moving", "HISS": "not found, as the level stops moving"}, "Marcus's_barrier_eV": {"HSE06": 0.27, "DD-r²SCAN": 0.63, "HISS": 0.41, "r²SCAN": 0.25}, "emitted_light_eV": {"HSE06": 1.53, "DD-r²SCAN": 2.43, "HISS": 1.93, "r²SCAN": 1.34}, "its_width_at_0_K_eV": {"HSE06": 0.56, "r²SCAN": 0.56}, "absorbed_light_that_frees_the_carrier_eV": {"HSE06": 5.92, "DD-r²SCAN": 7.12, "HISS": 6.61, "r²SCAN": 5.43}, "doubts_on_the_cross_section": "With the coupling at v_Si–H_i(0) instead, HSE06 gives 8.8e-23 cm².", "direct_multiphonon_cross_section_at_300_K_cm²": {"HSE06": 1.4e-20, "r²SCAN": 1.5e-19}, "in_HSE06": {"coupling_eV_per_u½Å": 0.01, "coupling_taken_at": "v_Si–H_i(-1)", "Sommerfeld_factor_at_300_K": 1.0, "coefficient_at_300_K_cm³_per_s": 2.3e-13, "cross_section_cm²": {"150 K": 1.2e-20, "450 K": 2.4e-20}, "its_activation_energy_near_300_K_eV": 0.02}}, "hole_capture": {"reaction": "v_Si–H_i(-1) + h⁺ → v_Si–H_i(0)", "centre": "attractive", "energy_released_eV": {"HSE06": 4.08, "DD-r²SCAN": 5.8, "HISS": 4.68, "r²SCAN": 3.12}, "barrier_rests_on_an_extended_curve_in": "r²SCAN", "barrier_on_the_curves_eV": {"DD-r²SCAN": "over 2.5", "r²SCAN": "0.3 to 0.5, by where the extension begins"}, "Marcus's_barrier_eV": {"HSE06": 0.41, "DD-r²SCAN": 1.27, "HISS": 0.58, "r²SCAN": 0.14}, "emitted_light_eV": {"HSE06": 1.9, "DD-r²SCAN": 3.46, "HISS": 2.36, "r²SCAN": 1.17}, "its_width_at_0_K_eV": {"HSE06": 0.71, "DD-r²SCAN": 0.62, "HISS": 0.63}, "absorbed_light_that_frees_the_carrier_eV": {"HSE06": 6.3, "DD-r²SCAN": 8.15, "HISS": 7.04, "r²SCAN": 5.27}, "no_cross_section": "No usable electron–phonon coupling was obtained."}, "agreement_between_methods": {"the_level_lies": {"in the gap's upper half": "HSE06, DD-r²SCAN and HISS", "in the gap's lower half": "r²SCAN"}, "the_electron's_capture_is": {"inverted": "HSE06, DD-r²SCAN, HISS and r²SCAN"}, "the_hole's_capture_is": {"inverted": "HSE06, DD-r²SCAN, HISS and r²SCAN"}, "range_of_λ_among_the_hybrids_as_percent_of_its_mean": 7}, "atoms_in_HSE06": {"orbital_that_takes_the_carrier": "By Löwdin's projections at x = 0.5 and one k-point, which can make like atoms differ, it has 71% on O2 (mostly p) and 26% on O4 (mostly p), and 0% on the half of the atoms that is furthest from the defect.", "bonds_and_near_distances_that_change_most_Å_from_0_to_-1": ["O2–Si3 2.454 → 1.725", "O2–O1 2.899 → 3.211", "O4–O3 3.009 → 2.707", "O2–O4 1.322 → 1.512", "O1–O4 2.943 → 2.794", "O9–Si3 1.599 → 1.692", "Si3–O8 1.595 → 1.658", "Si3–O7 1.593 → 1.650", "Si4–O9 1.624 → 1.590"], "columns": "atom | place at x = 0, in Å from the defect's middle | move to x = 1, in Å | moments at x = 0 and 1, in μB | Bader charges likewise", "nearest_atoms": ["O1 | 0.96 -0.80 -0.06 | 0.08 0.02 0.02 | 0.00 0.00 | -1.65 -1.65", "H1 | -1.07 -0.30 0.62 | -0.15 0.22 -0.17 | 0.00 0.00 | 0.64 0.67", "O2 | -0.28 1.81 -0.30 | -0.37 0.10 -0.22 | 0.69 0.00 | -0.16 -0.81", "O3 | -1.37 -0.50 1.51 | -0.01 0.10 -0.15 | 0.00 0.00 | -1.47 -1.50", "O4 | -1.09 1.07 -1.04 | -0.03 -0.46 -0.09 | 0.27 0.00 | -0.71 -0.90", "Si1 | 1.91 -0.57 1.33 | 0.02 0.02 0.03 | 0.00 0.00 | 3.33 3.33", "Si2 | 1.01 -1.92 -1.31 | -0.01 0.04 0.01 | 0.00 0.00 | 3.33 3.34", "O5 | 2.05 0.81 2.27 | 0.00 0.02 0.04 | 0.00 0.00 | -1.66 -1.66", "O6 | -0.24 -2.68 -2.13 | -0.01 0.01 0.02 | 0.00 0.00 | -1.66 -1.66", "Si3 | -2.00 2.13 -2.02 | 0.21 -0.13 0.21 | 0.02 0.00 | 3.33 3.35", "O7 | -0.94 2.96 -2.87 | 0.02 -0.08 -0.02 | 0.00 0.00 | -1.67 -1.68", "O8 | -2.89 3.07 -1.09 | -0.02 -0.06 -0.03 | 0.00 0.00 | -1.67 -1.67", "Si4 | -2.91 -0.28 -3.69 | 0.01 0.10 0.04 | 0.00 0.00 | 3.35 3.34"]}, "curves_in_HSE06": {"columns": "x | Q in u½Å | the cell's energy in eV above its own minimum, of v_Si–H_i(0) | of v_Si–H_i(-1). Brackets mark a point that the curve leaves out, as one charge's electrons are changing their state there or before it, and a dash one that wasn't obtained.", "points": ["-0.98 | -3.74 | 2.569 | 5.465", "-0.72 | -2.74 | 1.392 | 4.139", "-0.48 | -1.83 | 0.611 | 3.163", "-0.27 | -1.03 | 0.186 | 2.504", "0.00 | 0.00 | 0.000 | 1.880", "0.25 | 0.95 | 0.128 | 1.392", "0.50 | 1.91 | 0.454 | 0.850", "0.75 | 2.86 | 0.972 | 0.291", "1.00 | 3.82 | 1.847 | 0.000", "1.19 | 4.54 | 2.942 | 0.284", "1.27 | 4.84 | 3.549 | 0.625", "1.38 | 5.26 | (4.642) | 1.445", "1.48 | 5.64 | – | 2.658"]}, "host_crystal": {"primitive_cell_Å": ["4.9192 0.0000 0.0000", "-2.4596 4.2602 0.0000", "0.0000 0.0000 5.4160"], "supercell_matrix": [[-2, 1, 0], [-2, -3, 0], [2, 1, 2]], "nearest_image_Å": 13, "means_over_directions_in_r²SCAN": {"optical_permittivity": 2.4, "static_permittivity": 4.5, "mean_longitudinal_optical_phonon_meV": 124}, "masses_of_one_band_and_valley_in_HSE06": {"electron": {"density_of_states": 0.49, "harmonic_mean": 0.49}, "hole": {"density_of_states": 4.2, "harmonic_mean": 3.0}}}, "notes_on_the_results": {"notes_with_values_in_HSE06_unless_they_name_another_method": ["This v_Si–H_i(-1) lies 0.83 eV above the lowest that was found at that charge, and so is metastable. The level between the two charges' lowest states is at 3.26 eV from the valence band's edge.", "In DD-r²SCAN and HISS an atom ended over 0.25 Å from its start, so the values are for another structure than HSE06's.", "In DD-r²SCAN and HISS the level stops moving along the line before it reaches the conduction band. An excited state, which an extended curve may follow, or other motions could still take it there, so this doesn't show that electrons are captured slowly.", "In DD-r²SCAN and HISS the carrier moves to other atoms on the way to the valence band, and the curves follow it. Its first orbital might give a lower barrier.", "In DD-r²SCAN and HISS a curve has a hump between the minima, so the straight line is a poor path, and its barriers, phonon energies and cross-sections may be far off.", "In r²SCAN the range of the hole's barrier includes an extension from a point at which two orbitals seem to mix, which tends to be too high.", "In r²SCAN the carrier changes its orbital on the defect between the minima. The curves keep to one orbital, so barriers beyond that change are less sure.", "A level that involves a strongly relaxed state can depend on the cell. "]}, "run_times": ["HSE06 relaxation and search for lower electronic states in our DFT code, 4 runs (144 atoms): 17 to 37 s each on one H100.", "HSE06 in our DFT code: both charges' relaxations, the points of both curves, and the searches for lower electronic states (144 atoms): 121 s on one H100.", "HSE06 relaxation of the perfect supercell, and band edges in the primitive cell, in our DFT code (144 atoms): 15 s on one H200.", "HSE06 electron–phonon couplings with the band edges in our DFT code (144 atoms): 123 s on one H100.", "DD-r²SCAN in our DFT code: both charges' relaxations, the points of both curves, and the searches for lower electronic states (144 atoms): 265 s on one H100.", "DD-r²SCAN relaxation of the perfect supercell, and band edges in the primitive cell, in our DFT code (144 atoms): 14 s on one H200.", "HISS in our DFT code: both charges' relaxations, the points of both curves, and the searches for lower electronic states (144 atoms): 217 s on one H100.", "HISS relaxation of the perfect supercell, and band edges in the primitive cell, in our DFT code (144 atoms): 24 s on one H200.", "r²SCAN in our DFT code: both charges' relaxations, the points of both curves, and the searches for lower electronic states (144 atoms): 638 s on 32 vCPUs (AMD EPYC 9755).", "r²SCAN relaxation of the perfect supercell, and band edges in the primitive cell, in our DFT code (144 atoms): 10 s on 32 vCPUs (AMD EPYC)."]}